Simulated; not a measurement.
{"series": "on Ge(100)-(2×1), with one OH and one H on each dimer, and every OH on the same side of the row: AlL₃ binds at O–H and loses L as HL", "what_changes": "the ligand L", "about": "These values are gathered from the members' own records, and the series may have further members that aren't given here. A pair of members is compared in the methods that have both. The methods disagree on it if two put it in opposite orders, each by more than any stated margin, and it's otherwise too close to tell if one is within that margin. Signs are counted likewise. A percentage is null where the mean size is within the margin. Agreement between methods doesn't show that they're right.", "quantities": [{"quantity": "the barrier from the lowest earlier minimum on the surface to the saddle, in eV", "methods_and_checks": ["Plane-wave PAW DFT on slabs in the DFT code, with no zero-point terms. A learned potential proposed the structures, r²SCAN+rVV10 converged them, and any other method is a single point on those. This sort of step missed our check against measurements. Against 4 measured apparent activation energies, of silanes with silica's OH and of water with Al–CH₃, with zero-point terms added, r²SCAN+rVV10 was off by 0.27 eV on average (31% of their mean size), and too low in 2. On the same structures the error was 0.26 eV (30%) in HSE06-D3(BJ), 0.28 eV (33%) in rev-vdW-DF2, 0.48 eV (56%) in RPBE. Of 5 differences over 0.3 eV between those cases, r²SCAN+rVV10 had the right sign in 3, and was off by 0.45 eV (55%) on average. One reference was measured in supercritical CO₂, and one is our slope through two measured rates. No barrier of a metal precursor, or on a nitride, was checked. As a rough test of energies, one molecule's ligand exchanges in r²SCAN+rVV10 released this share of a whole cycle's measured heat, which includes the film's condensation: 72% for Al₂O₃. RPBE has no dispersion term, so can put a state that dispersion binds, as it does a large adsorbed molecule, far too high. The methods' agreement is therefore also counted without it. A value “on a cluster” is a hybrid's on the slab, corrected to the named method on a cluster that is cut from it, and so isn't independent of that hybrid's."], "members": [{"member": "Cl (monomer)", "r²SCAN+rVV10": 0.89, "CCSD(T) on a cluster": 0.99, "HSE06-D3(BJ)": 0.95, "rev-vdW-DF2": 0.85, "RPBE": 1.03, "ωB97M-V": 1.01}, {"member": "Me (monomer)", "r²SCAN+rVV10": 0.82, "CCSD(T) on a cluster": 1.0, "HSE06-D3(BJ)": 0.83, "rev-vdW-DF2": 0.78, "RPBE": 0.53, "ωB97M-V": 1.02}], "agreement": {"margin": 0.03, "all methods but CCSD(T) on a cluster and RPBE": {"on_each_member's_sign": {"agree": 2, "disagree": 0}, "on_each_pair's_order": {"agree": 0, "disagree": 0, "too_close_to_tell": 1}}, "all methods": {"on_each_member's_sign": {"agree": 2, "disagree": 0}, "on_each_pair's_order": {"agree": 0, "disagree": 0, "too_close_to_tell": 1}}, "HSE06-D3(BJ) against r²SCAN+rVV10": {"on_each_member's_sign": {"agree": 2, "disagree": 0}, "on_each_pair's_order": {"agree": 1, "disagree": 0}, "mean_difference": 0.035, "mean_absolute_difference_as_percent_of_the_mean_size": 4.1, "mean_absolute_difference_in_changes_between_members_as_percent_of_their_mean_size": 71.4}, "rev-vdW-DF2 against r²SCAN+rVV10": {"on_each_member's_sign": {"agree": 2, "disagree": 0}, "on_each_pair's_order": {"agree": 1, "disagree": 0}, "mean_difference": -0.04, "mean_absolute_difference_as_percent_of_the_mean_size": 4.7, "mean_absolute_difference_in_changes_between_members_as_percent_of_their_mean_size": 0.0}, "ωB97M-V against r²SCAN+rVV10": {"on_each_member's_sign": {"agree": 2, "disagree": 0}, "on_each_pair's_order": {"agree": 0, "disagree": 0, "too_close_to_tell": 1}, "mean_difference": 0.16, "mean_absolute_difference_as_percent_of_the_mean_size": 18.7, "mean_absolute_difference_in_changes_between_members_as_percent_of_their_mean_size": 114.3}, "CCSD(T) on a cluster against r²SCAN+rVV10": {"on_each_member's_sign": {"agree": 2, "disagree": 0}, "on_each_pair's_order": {"agree": 0, "disagree": 0, "too_close_to_tell": 1}, "mean_difference": 0.14, "mean_absolute_difference_as_percent_of_the_mean_size": 16.4, "mean_absolute_difference_in_changes_between_members_as_percent_of_their_mean_size": 114.3}, "RPBE against r²SCAN+rVV10": {"on_each_member's_sign": {"agree": 2, "disagree": 0}, "on_each_pair's_order": {"agree": 1, "disagree": 0}, "mean_difference": -0.075, "mean_absolute_difference_as_percent_of_the_mean_size": 25.1, "mean_absolute_difference_in_changes_between_members_as_percent_of_their_mean_size": 614.3}}}, {"quantity": "the largest rise on the whole way from the reactants to the products, any desorption included, in eV", "methods_and_checks": ["Plane-wave PAW DFT on slabs in the DFT code, with no zero-point terms. A learned potential proposed the structures, r²SCAN+rVV10 converged them, and any other method is a single point on those. This sort of step missed our check against measurements. Against 4 measured apparent activation energies, of silanes with silica's OH and of water with Al–CH₃, with zero-point terms added, r²SCAN+rVV10 was off by 0.27 eV on average (31% of their mean size), and too low in 2. On the same structures the error was 0.26 eV (30%) in HSE06-D3(BJ), 0.28 eV (33%) in rev-vdW-DF2, 0.48 eV (56%) in RPBE. Of 5 differences over 0.3 eV between those cases, r²SCAN+rVV10 had the right sign in 3, and was off by 0.45 eV (55%) on average. One reference was measured in supercritical CO₂, and one is our slope through two measured rates. No barrier of a metal precursor, or on a nitride, was checked. As a rough test of energies, one molecule's ligand exchanges in r²SCAN+rVV10 released this share of a whole cycle's measured heat, which includes the film's condensation: 72% for Al₂O₃. RPBE has no dispersion term, so can put a state that dispersion binds, as it does a large adsorbed molecule, far too high. The methods' agreement is therefore also counted without it. A value “on a cluster” is a hybrid's on the slab, corrected to the named method on a cluster that is cut from it, and so isn't independent of that hybrid's."], "members": [{"member": "Cl (monomer)", "r²SCAN+rVV10": 1.12, "CCSD(T) on a cluster": 1.03, "HSE06-D3(BJ)": 1.14, "rev-vdW-DF2": 1.06, "RPBE": 1.03, "ωB97M-V": 1.12}, {"member": "Me (monomer)", "r²SCAN+rVV10": 0.82, "CCSD(T) on a cluster": 1.0, "HSE06-D3(BJ)": 0.83, "rev-vdW-DF2": 0.78, "RPBE": 0.53, "ωB97M-V": 1.02}], "agreement": {"margin": 0.03, "all methods but CCSD(T) on a cluster and RPBE": {"on_each_member's_sign": {"agree": 2, "disagree": 0}, "on_each_pair's_order": {"agree": 1, "disagree": 0}}, "all methods": {"on_each_member's_sign": {"agree": 2, "disagree": 0}, "on_each_pair's_order": {"agree": 0, "disagree": 0, "too_close_to_tell": 1}}, "HSE06-D3(BJ) against r²SCAN+rVV10": {"on_each_member's_sign": {"agree": 2, "disagree": 0}, "on_each_pair's_order": {"agree": 1, "disagree": 0}, "mean_difference": 0.015, "mean_absolute_difference_as_percent_of_the_mean_size": 1.5, "mean_absolute_difference_in_changes_between_members_as_percent_of_their_mean_size": 3.3}, "rev-vdW-DF2 against r²SCAN+rVV10": {"on_each_member's_sign": {"agree": 2, "disagree": 0}, "on_each_pair's_order": {"agree": 1, "disagree": 0}, "mean_difference": -0.05, "mean_absolute_difference_as_percent_of_the_mean_size": 5.2, "mean_absolute_difference_in_changes_between_members_as_percent_of_their_mean_size": 6.7}, "ωB97M-V against r²SCAN+rVV10": {"on_each_member's_sign": {"agree": 2, "disagree": 0}, "on_each_pair's_order": {"agree": 1, "disagree": 0}, "mean_difference": 0.1, "mean_absolute_difference_as_percent_of_the_mean_size": 10.3, "mean_absolute_difference_in_changes_between_members_as_percent_of_their_mean_size": 66.7}, "CCSD(T) on a cluster against r²SCAN+rVV10": {"on_each_member's_sign": {"agree": 2, "disagree": 0}, "on_each_pair's_order": {"agree": 0, "disagree": 0, "too_close_to_tell": 1}, "mean_difference": 0.045, "mean_absolute_difference_as_percent_of_the_mean_size": 13.9, "mean_absolute_difference_in_changes_between_members_as_percent_of_their_mean_size": 90.0}, "RPBE against r²SCAN+rVV10": {"on_each_member's_sign": {"agree": 2, "disagree": 0}, "on_each_pair's_order": {"agree": 1, "disagree": 0}, "mean_difference": -0.19, "mean_absolute_difference_as_percent_of_the_mean_size": 19.6, "mean_absolute_difference_in_changes_between_members_as_percent_of_their_mean_size": 66.7}}}, {"quantity": "the saddle's energy from the gas, in eV", "methods_and_checks": ["Plane-wave PAW DFT on slabs in the DFT code, with no zero-point terms. A learned potential proposed the structures, r²SCAN+rVV10 converged them, and any other method is a single point on those. This sort of step missed our check against measurements. Against 4 measured apparent activation energies, of silanes with silica's OH and of water with Al–CH₃, with zero-point terms added, r²SCAN+rVV10 was off by 0.27 eV on average (31% of their mean size), and too low in 2. On the same structures the error was 0.26 eV (30%) in HSE06-D3(BJ), 0.28 eV (33%) in rev-vdW-DF2, 0.48 eV (56%) in RPBE. Of 5 differences over 0.3 eV between those cases, r²SCAN+rVV10 had the right sign in 3, and was off by 0.45 eV (55%) on average. One reference was measured in supercritical CO₂, and one is our slope through two measured rates. No barrier of a metal precursor, or on a nitride, was checked. As a rough test of energies, one molecule's ligand exchanges in r²SCAN+rVV10 released this share of a whole cycle's measured heat, which includes the film's condensation: 72% for Al₂O₃. RPBE has no dispersion term, so can put a state that dispersion binds, as it does a large adsorbed molecule, far too high. The methods' agreement is therefore also counted without it. A value “on a cluster” is a hybrid's on the slab, corrected to the named method on a cluster that is cut from it, and so isn't independent of that hybrid's."], "members": [{"member": "Cl (monomer)", "r²SCAN+rVV10": -1.48, "CCSD(T) on a cluster": -1.36, "HSE06-D3(BJ)": -1.48, "rev-vdW-DF2": -1.34, "RPBE": -0.07, "ωB97M-V": -1.42}, {"member": "Me (monomer)", "r²SCAN+rVV10": -0.68, "CCSD(T) on a cluster": -0.5, "HSE06-D3(BJ)": -0.67, "rev-vdW-DF2": -0.55, "RPBE": 0.24, "ωB97M-V": -0.51}], "agreement": {"margin": 0.03, "all methods but CCSD(T) on a cluster and RPBE": {"on_each_member's_sign": {"agree": 2, "disagree": 0}, "on_each_pair's_order": {"agree": 1, "disagree": 0}}, "all methods": {"on_each_member's_sign": {"agree": 1, "disagree": 1}, "on_each_pair's_order": {"agree": 1, "disagree": 0}}, "HSE06-D3(BJ) against r²SCAN+rVV10": {"on_each_member's_sign": {"agree": 2, "disagree": 0}, "on_each_pair's_order": {"agree": 1, "disagree": 0}, "mean_difference": 0.005, "mean_absolute_difference_as_percent_of_the_mean_size": 0.5, "mean_absolute_difference_in_changes_between_members_as_percent_of_their_mean_size": 1.3}, "rev-vdW-DF2 against r²SCAN+rVV10": {"on_each_member's_sign": {"agree": 2, "disagree": 0}, "on_each_pair's_order": {"agree": 1, "disagree": 0}, "mean_difference": 0.135, "mean_absolute_difference_as_percent_of_the_mean_size": 12.5, "mean_absolute_difference_in_changes_between_members_as_percent_of_their_mean_size": 1.2}, "ωB97M-V against r²SCAN+rVV10": {"on_each_member's_sign": {"agree": 2, "disagree": 0}, "on_each_pair's_order": {"agree": 1, "disagree": 0}, "mean_difference": 0.115, "mean_absolute_difference_as_percent_of_the_mean_size": 10.6, "mean_absolute_difference_in_changes_between_members_as_percent_of_their_mean_size": 13.7}, "CCSD(T) on a cluster against r²SCAN+rVV10": {"on_each_member's_sign": {"agree": 2, "disagree": 0}, "on_each_pair's_order": {"agree": 1, "disagree": 0}, "mean_difference": 0.15, "mean_absolute_difference_as_percent_of_the_mean_size": 13.9, "mean_absolute_difference_in_changes_between_members_as_percent_of_their_mean_size": 7.5}, "RPBE against r²SCAN+rVV10": {"on_each_member's_sign": {"agree": 1, "disagree": 1}, "on_each_pair's_order": {"agree": 1, "disagree": 0}, "mean_difference": 1.17, "mean_absolute_difference_as_percent_of_the_mean_size": 107.9, "mean_absolute_difference_in_changes_between_members_as_percent_of_their_mean_size": 61.2}}}, {"quantity": "the adsorption energy, in eV", "methods_and_checks": ["Plane-wave PAW DFT on slabs in the DFT code, with no zero-point terms. A learned potential proposed the structures, r²SCAN+rVV10 converged them, and any other method is a single point on those. This sort of step missed our check against measurements. Against 4 measured apparent activation energies, of silanes with silica's OH and of water with Al–CH₃, with zero-point terms added, r²SCAN+rVV10 was off by 0.27 eV on average (31% of their mean size), and too low in 2. On the same structures the error was 0.26 eV (30%) in HSE06-D3(BJ), 0.28 eV (33%) in rev-vdW-DF2, 0.48 eV (56%) in RPBE. Of 5 differences over 0.3 eV between those cases, r²SCAN+rVV10 had the right sign in 3, and was off by 0.45 eV (55%) on average. One reference was measured in supercritical CO₂, and one is our slope through two measured rates. No barrier of a metal precursor, or on a nitride, was checked. As a rough test of energies, one molecule's ligand exchanges in r²SCAN+rVV10 released this share of a whole cycle's measured heat, which includes the film's condensation: 72% for Al₂O₃. RPBE has no dispersion term, so can put a state that dispersion binds, as it does a large adsorbed molecule, far too high. The methods' agreement is therefore also counted without it. A value “on a cluster” is a hybrid's on the slab, corrected to the named method on a cluster that is cut from it, and so isn't independent of that hybrid's."], "members": [{"member": "Cl (monomer)", "r²SCAN+rVV10": -2.37, "CCSD(T) on a cluster": -2.34, "HSE06-D3(BJ)": -2.43, "rev-vdW-DF2": -2.19, "RPBE": -1.11, "ωB97M-V": -2.43}, {"member": "Me (monomer)", "r²SCAN+rVV10": -1.51, "CCSD(T) on a cluster": -1.51, "HSE06-D3(BJ)": -1.5, "rev-vdW-DF2": -1.33, "RPBE": -0.3, "ωB97M-V": -1.53}], "agreement": {"margin": 0.03, "all methods but CCSD(T) on a cluster and RPBE": {"on_each_member's_sign": {"agree": 2, "disagree": 0}, "on_each_pair's_order": {"agree": 1, "disagree": 0}}, "all methods": {"on_each_member's_sign": {"agree": 2, "disagree": 0}, "on_each_pair's_order": {"agree": 1, "disagree": 0}}, "HSE06-D3(BJ) against r²SCAN+rVV10": {"on_each_member's_sign": {"agree": 2, "disagree": 0}, "on_each_pair's_order": {"agree": 1, "disagree": 0}, "mean_difference": -0.025, "mean_absolute_difference_as_percent_of_the_mean_size": 1.8, "mean_absolute_difference_in_changes_between_members_as_percent_of_their_mean_size": 8.1}, "rev-vdW-DF2 against r²SCAN+rVV10": {"on_each_member's_sign": {"agree": 2, "disagree": 0}, "on_each_pair's_order": {"agree": 1, "disagree": 0}, "mean_difference": 0.18, "mean_absolute_difference_as_percent_of_the_mean_size": 9.3, "mean_absolute_difference_in_changes_between_members_as_percent_of_their_mean_size": 0.0}, "ωB97M-V against r²SCAN+rVV10": {"on_each_member's_sign": {"agree": 2, "disagree": 0}, "on_each_pair's_order": {"agree": 1, "disagree": 0}, "mean_difference": -0.04, "mean_absolute_difference_as_percent_of_the_mean_size": 2.1, "mean_absolute_difference_in_changes_between_members_as_percent_of_their_mean_size": 4.7}, "CCSD(T) on a cluster against r²SCAN+rVV10": {"on_each_member's_sign": {"agree": 2, "disagree": 0}, "on_each_pair's_order": {"agree": 1, "disagree": 0}, "mean_difference": 0.015, "mean_absolute_difference_as_percent_of_the_mean_size": 0.8, "mean_absolute_difference_in_changes_between_members_as_percent_of_their_mean_size": 3.5}, "RPBE against r²SCAN+rVV10": {"on_each_member's_sign": {"agree": 2, "disagree": 0}, "on_each_pair's_order": {"agree": 1, "disagree": 0}, "mean_difference": 1.23, "mean_absolute_difference_as_percent_of_the_mean_size": 63.7, "mean_absolute_difference_in_changes_between_members_as_percent_of_their_mean_size": 5.8}}}, {"quantity": "the reaction energy, in eV", "methods_and_checks": ["Plane-wave PAW DFT on slabs in the DFT code, with no zero-point terms. A learned potential proposed the structures, r²SCAN+rVV10 converged them, and any other method is a single point on those. This sort of step missed our check against measurements. Against 4 measured apparent activation energies, of silanes with silica's OH and of water with Al–CH₃, with zero-point terms added, r²SCAN+rVV10 was off by 0.27 eV on average (31% of their mean size), and too low in 2. On the same structures the error was 0.26 eV (30%) in HSE06-D3(BJ), 0.28 eV (33%) in rev-vdW-DF2, 0.48 eV (56%) in RPBE. Of 5 differences over 0.3 eV between those cases, r²SCAN+rVV10 had the right sign in 3, and was off by 0.45 eV (55%) on average. One reference was measured in supercritical CO₂, and one is our slope through two measured rates. No barrier of a metal precursor, or on a nitride, was checked. As a rough test of energies, one molecule's ligand exchanges in r²SCAN+rVV10 released this share of a whole cycle's measured heat, which includes the film's condensation: 72% for Al₂O₃. RPBE has no dispersion term, so can put a state that dispersion binds, as it does a large adsorbed molecule, far too high. The methods' agreement is therefore also counted without it. A value “on a cluster” is a hybrid's on the slab, corrected to the named method on a cluster that is cut from it, and so isn't independent of that hybrid's."], "members": [{"member": "Cl (monomer)", "r²SCAN+rVV10": -1.25, "CCSD(T) on a cluster": -1.32, "HSE06-D3(BJ)": -1.29, "rev-vdW-DF2": -1.13, "RPBE": -0.43, "ωB97M-V": -1.3}, {"member": "Me (monomer)", "r²SCAN+rVV10": -2.6, "HSE06-D3(BJ)": -2.54, "rev-vdW-DF2": -2.42, "RPBE": -1.81, "ωB97M-V": -2.54}], "agreement": {"margin": 0.03, "all methods but CCSD(T) on a cluster and RPBE": {"on_each_member's_sign": {"agree": 2, "disagree": 0}, "on_each_pair's_order": {"agree": 1, "disagree": 0}}, "all methods": {"on_each_member's_sign": {"agree": 2, "disagree": 0}, "on_each_pair's_order": {"agree": 1, "disagree": 0}}, "HSE06-D3(BJ) against r²SCAN+rVV10": {"on_each_member's_sign": {"agree": 2, "disagree": 0}, "on_each_pair's_order": {"agree": 1, "disagree": 0}, "mean_difference": 0.01, "mean_absolute_difference_as_percent_of_the_mean_size": 2.6, "mean_absolute_difference_in_changes_between_members_as_percent_of_their_mean_size": 7.4}, "rev-vdW-DF2 against r²SCAN+rVV10": {"on_each_member's_sign": {"agree": 2, "disagree": 0}, "on_each_pair's_order": {"agree": 1, "disagree": 0}, "mean_difference": 0.15, "mean_absolute_difference_as_percent_of_the_mean_size": 7.8, "mean_absolute_difference_in_changes_between_members_as_percent_of_their_mean_size": 4.4}, "ωB97M-V against r²SCAN+rVV10": {"on_each_member's_sign": {"agree": 2, "disagree": 0}, "on_each_pair's_order": {"agree": 1, "disagree": 0}, "mean_difference": 0.005, "mean_absolute_difference_as_percent_of_the_mean_size": 2.9, "mean_absolute_difference_in_changes_between_members_as_percent_of_their_mean_size": 8.1}, "RPBE against r²SCAN+rVV10": {"on_each_member's_sign": {"agree": 2, "disagree": 0}, "on_each_pair's_order": {"agree": 1, "disagree": 0}, "mean_difference": 0.805, "mean_absolute_difference_as_percent_of_the_mean_size": 41.8, "mean_absolute_difference_in_changes_between_members_as_percent_of_their_mean_size": 2.2}}}]}